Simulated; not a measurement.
{"formula": "K2Ca(CO3)2", "space_group": "R-3m", "property": "the elastic constants, and the bulk, shear and Young's moduli", "method": {"name": "small strains, starting from the crystal as relaxed in SCAN", "program": "VASP 6.6.1", "run_in": "SCAN", "as_run": ["VASP strained the relaxed crystal, in SCAN."], "in_general": "The cell is strained slightly along each independent direction, its atoms are relaxed, and the elastic constants are read from the stresses, in the ground state's own method and magnetic order. The moduli are Hill's means for a dense polycrystal at 0 K. They say how a perfect crystal gives at first, and nothing of when it yields or breaks. Our DFT code, VASP or ABINIT gives the forces and stresses, and our own scripts fit the constants to them. Outside our DFT code they also relax the atoms, and they correct VASP's stress for its cutoff."}, "notes": ["VASP strained the relaxed crystal, in SCAN."], "caution": "Some of these results are doubtful; see the notes after them.", "structure": {"cell": {"a": 5.366, "c": 17.87}, "sites": [["K", "6c", 0, 0, 0.2087], ["Ca", "3a", 0, 0, 0], ["C", "6c", 0, 0, 0.4127], ["O", "18h", 0.1383, 0.8617, 0.5869]], "relaxed_in": "SCAN", "starting_structure": "a measured one from the Crystallography Open Database"}, "values": {"bulk_modulus_in_GPa": null, "shear_modulus_in_GPa": null, "Young's_modulus_in_GPa": null}, "notes_on_the_results": {"notes": ["Stiffness: no reliable result. Two cells with opposite strains lie on average 0.11 meV per atom lower than they would if their stress were linear in the strain, so the stresses give no reliable elastic constants. That happens where the atoms are about to shift off their places, and any strain of that kind tips them.", "A linear fit to the stresses all the same gives, in GPa, C₁₁ = 131, C₁₂ = 41.7, C₁₃ = 33.4, C₃₃ = 56.5, C₄₄ = 11.8, C₁₄ = −4.8 (atoms relaxed under strains of about 1%, x along a and y in the plane of a and b). Hill's mean of those gives a bulk modulus of 54.5 GPa and a shear modulus of 23.0 GPa. These numbers may be far off, and don't count as results."]}, "run_times": {"this_calculation": ["The learned potential PET-OMat, finite-difference Hessian to precondition DFT's relaxation, 5 runs (11 atoms): 11 to 13 s each on 4 vCPUs (AMD EPYC), summing to 61 s.", "VASP, SCAN relaxation in a fixed cell for the elastic constants, 5 runs (11 atoms, 196 k-points): from 2.2 min (2 steps) to 18 min (15 steps) on 16 vCPUs (AMD EPYC), summing to 58 min.", "Together these used 15 vCPU-hours."]}}